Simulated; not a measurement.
{"material": "GaN with B on 16.7% of the cation sites, as a (0001) film at -3% biaxial strain", "series": ["GaN with 8 X on cation sites, in a cell of 48 formula units, as a film at -3% strain: the element X changes", "Wurtzites with 8 B on cation sites, in a cell of 48 formula units, as a film at -3% strain: the host changes", "GaN with n B on cation sites, in a cell of 48 formula units, as a film at -3% strain: the number n changes", "GaN with 8 B on cation sites, in a cell of 48 formula units, as a film: the strain changes"], "method": "Plane-wave PAW DFT in our DFT code, with static nuclei, in a neutral periodic cell of 48 formula units, Ga40B8N48. Structures were searched with the learned potential PET-MAD, which also proposed the steps, and relaxed on r²SCAN+rVV10's forces at the k-point (¼, ¼, ¼). Values in r²SCAN, PBEsol and LDA are each relaxed again in that functional, on its own lattice, and HSE06's are single points on the r²SCAN+rVV10 structures. Energies, gaps and charges are taken on four k-points that include Γ, after a search for lower electronic states, which also tries spin in the main method, and in the others if the gap is narrow. A gap is between the last filled and the first empty level there, a defect's included. The smooth cutoff is centred at 570 eV, or 510 eV in HSE06. The film is a bulk cell with no surfaces, whose plane is held at this strain from the same composition's stress-free wurtzite phase (positive is tensile). Its height is free. The cations are in one fixed quasi-random arrangement. Coordinations are Hoppe's effective ones, with their weighted bond lengths. The layered structure is the wurtzite's own cell, relaxed with each column's mean buckling held at zero, so it needn't be a minimum. Two cells' levels are lined up by the mean electrostatic potential at their N atoms. There is no vibrational, surface or interface energy.", "known_errors": ["The checks against measurements give mean differences, for r²SCAN+rVV10 unless another method is named. Our marks were set beforehand. A value's is in brackets, and changes between compositions or stresses have to be within 50% of their size, with 80% going the right way.", "The lattice constant a, against AlScN and GaScN films: 0.8% off on 13 values (mark 1%); the changes are 31% off; 9 of 9 go the right way. This met our marks.", "The ratio c/a, against AlScN, AlBN, GaScN and ZnMgO films: 0.9% off on 20 values (mark 1.5%); the changes are 33% off; 12 of 12 go the right way. This met our marks.", "The HSE06 gap, against AlScN, AlBN, AlYN and ZnMgO films: 12% off on 13 values (mark 10%); the changes are 39% off; 7 of 8 go the right way. This missed our marks.", "The dopant's share past which rock salt is lower than wurtzite, against where it first appears in films: 33% off on 4 values (mark 25%). This missed our marks. It's 49% against 35 to 40% in AlScN, 37% against 58% in ZnMgO, and 19% against 30% in AlCrN.", "Other dopants weren't checked, nor the effects of vacancies or strain.", "VASP's r²SCAN+rVV10 differs by 1% on 7 energies (of 339 meV per formula unit on average).", "In undoped crystals, on 33 energies (of 350 meV per formula unit on average), the differences from the RPA are 3% for r²SCAN+rVV10, 5% for r²SCAN, 9% for PBEsol, 6% for LDA and 4% for HSE06.", "A doped cell's stress-free phases are searched twice, the second time harder. So a lower form may remain.", "Another quasi-random arrangement of the dopants changed 36 energies between phases by 5% on average, and 27 meV per formula unit at most."], "energy_over_the_wurtzite_phase_meV_per_formula_unit": {"layered hexagonal (held flat)": {"r²SCAN+rVV10": 462.8, "r²SCAN": 425.7, "PBEsol": 448.7, "LDA": 488.5, "HSE06": 424.8, "methods_agree_on_the_sign": "yes"}}, "lowest_of_these": {"r²SCAN+rVV10": "wurtzite", "r²SCAN": "wurtzite", "PBEsol": "wurtzite", "LDA": "wurtzite", "HSE06": "wurtzite"}, "changes": {"from": "GaN with B on 16.7% of the cation sites, as a (0001) film at 0% biaxial strain", "the layered hexagonal (held flat) phase's energy over the wurtzite phase's, in meV per formula unit": {"r²SCAN+rVV10": 47.3, "r²SCAN": 29.8, "PBEsol": 39.3, "LDA": 51.9, "HSE06": 24.1, "methods_agree_on_the_sign": "yes"}, "the wurtzite phase's gap, in eV": {"r²SCAN+rVV10": 0.16, "r²SCAN": 0.23, "PBEsol": 0.06, "LDA": 0.0, "HSE06": 0.22, "methods_agree_on_the_sign": "too close to tell"}, "the wurtzite phase's last filled and first empty levels, in eV": {"HSE06": [-0.05, 0.16]}}, "phases": {"wurtzite": {"search": "PET-MAD relaxed 17 starts, of which 17 kept this phase, and r²SCAN+rVV10 refined 1.", "r²SCAN+rVV10": {"a_A": 2.978, "c_A": 5.117, "c_over_a": 1.718, "mean_u": 0.3719, "least_and_most_buckling_of_a_column_A": [0.27, 0.87], "volume_per_cation_site_A3": 19.65, "by_element": {"Ga": {"coordination": 4.0, "bond_A": 1.906, "bader_charge_e": 1.67}, "B": {"coordination": 3.8, "bond_A": 1.594, "bader_charge_e": 2.25}, "N": {"coordination": 3.3, "bond_A": 1.798, "bader_charge_e": -1.76}}, "mean_stress_in_the_plane_GPa": -16.7}, "r²SCAN": {"a_A": 2.984, "c_A": 5.127}, "PBEsol": {"a_A": 2.982, "c_A": 5.123}, "LDA": {"a_A": 2.957, "c_A": 5.077}, "gap_eV": {"r²SCAN+rVV10": 2.84, "r²SCAN": 2.84, "PBEsol": 2.35, "LDA": 2.58, "HSE06": 3.78}}, "layered hexagonal (held flat)": {"r²SCAN+rVV10": {"a_A": 2.978, "c_A": 5.977, "c_over_a": 2.007, "mean_u": 0.5, "least_and_most_buckling_of_a_column_A": [0.0, 0.0], "volume_per_cation_site_A3": 22.95, "by_element": {"Ga": {"coordination": 3.2, "bond_A": 1.849, "bader_charge_e": 1.66}, "B": {"coordination": 3.0, "bond_A": 1.466, "bader_charge_e": 2.29}, "N": {"coordination": 2.5, "bond_A": 1.696, "bader_charge_e": -1.76}}, "mean_stress_in_the_plane_GPa": -13.8}, "r²SCAN": {"a_A": 2.984, "c_A": 6.236}, "PBEsol": {"a_A": 2.982, "c_A": 6.038}, "LDA": {"a_A": 2.957, "c_A": 5.917}, "gap_eV": {"r²SCAN+rVV10": 2.33, "r²SCAN": 2.38, "PBEsol": 1.9, "LDA": 2.06, "HSE06": 3.21}, "last_filled_and_first_empty_levels'_shifts_from_the_wurtzite_phase_eV": {"HSE06": [-0.34, -0.91]}}}, "r²SCAN+rVV10_structure_of_the_wurtzite_phase": {"cell_A": [[8.934, 0.0, 0.0], [0.0, 10.317, 0.0], [0.0, 0.0, 10.235]], "fractional_positions": {"Ga": "0.9981 0.9973 0.0031; 0.1689 0.2520 0.0016; 0.9953 0.1723 0.2520; 0.1679 0.4241 0.2468; 0.0064 0.9989 0.5039; 0.1743 0.2510 0.5020; 0.0001 0.1662 0.7529; 0.1799 0.4273 0.7483; 0.9939 0.4992 0.0081; 0.1782 0.7457 0.0012; 0.9972 0.6655 0.2528; 0.1747 0.9096 0.2609; 0.0028 0.5015 0.4956; 0.1839 0.7413 0.5035; 0.0050 0.6665 0.7537; 0.1788 0.9074 0.7450; 0.3402 0.9995 0.0020; 0.5001 0.2502 0.9946; 0.3360 0.1625 0.2586; 0.5028 0.4283 0.2482; 0.4902 0.2558 0.5086; 0.3346 0.1688 0.7444; 0.3422 0.5067 0.9871; 0.5021 0.7505 0.0069; 0.5025 0.9068 0.2518; 0.4904 0.7422 0.4945; 0.4954 0.9115 0.7515; 0.8287 0.2478 0.0091; 0.6629 0.1717 0.2454; 0.6551 0.0037 0.5028; 0.8302 0.2544 0.4959; 0.6589 0.1721 0.7582; 0.8262 0.4162 0.7502; 0.6665 0.4987 0.0084; 0.8242 0.7540 0.0100; 0.8229 0.9158 0.2488; 0.6575 0.5014 0.4946; 0.8276 0.7518 0.4984; 0.6563 0.6597 0.7522; 0.8259 0.9176 0.7594", "B": "0.3354 0.9970 0.4990; 0.4968 0.4280 0.7430; 0.3409 0.6579 0.2434; 0.3335 0.5012 0.4514; 0.3452 0.6580 0.7455; 0.6649 0.0005 0.9979; 0.8311 0.4247 0.2527; 0.6673 0.6592 0.2539", "N": "0.0018 0.9948 0.1909; 0.1701 0.2518 0.1887; 0.0026 0.1697 0.4365; 0.1913 0.4272 0.4382; 0.0020 0.9924 0.6904; 0.1652 0.2561 0.6855; 0.9985 0.1670 0.9395; 0.1657 0.4221 0.9382; 0.9772 0.4908 0.1979; 0.1940 0.7349 0.1939; 0.0041 0.6747 0.4376; 0.1922 0.9208 0.4499; 0.9975 0.4987 0.6815; 0.1961 0.7281 0.6920; 0.9970 0.6716 0.9432; 0.1697 0.9151 0.9330; 0.3364 0.9960 0.1854; 0.4936 0.2596 0.1819; 0.3350 0.1421 0.4468; 0.4725 0.4259 0.4356; 0.3372 0.0021 0.6608; 0.4961 0.2801 0.6953; 0.3321 0.1645 0.9293; 0.5071 0.4159 0.9141; 0.3354 0.5222 0.1810; 0.5021 0.7240 0.2013; 0.3342 0.6415 0.4094; 0.4767 0.9210 0.4427; 0.3595 0.5129 0.7057; 0.4798 0.7382 0.6867; 0.3423 0.6733 0.9094; 0.5228 0.9250 0.9439; 0.6623 0.0028 0.1627; 0.8284 0.2785 0.1966; 0.6572 0.1726 0.4323; 0.8314 0.4217 0.4127; 0.6602 0.0034 0.6866; 0.8299 0.2473 0.6825; 0.6663 0.1443 0.9471; 0.8303 0.4133 0.9347; 0.6866 0.5107 0.2034; 0.8062 0.7386 0.1982; 0.6634 0.6681 0.4125; 0.8288 0.9231 0.4348; 0.6455 0.4895 0.6848; 0.8282 0.7477 0.6863; 0.6663 0.6641 0.9361; 0.8097 0.9277 0.9489"}}, "run_times": ["one phase's search with PET-MAD, and its r²SCAN+rVV10 relaxations in our DFT code (96 atoms): 242 s on 4 vCPUs (AMD EPYC).", "one phase's search with PET-MAD, and its r²SCAN+rVV10 relaxations in our DFT code (96 atoms): 132 s on 8 vCPUs (AMD EPYC).", "one phase's r²SCAN+rVV10 relaxations in our DFT code as a clamped film, with starts and steps from PET-MAD (96 atoms): 147 s on 8 vCPUs (AMD EPYC).", "one route's r²SCAN+rVV10 relaxations and elastic bands in our DFT code, with starts and steps from PET-MAD (96 atoms): 5,902 s on 8 vCPUs (Intel Xeon).", "r²SCAN+rVV10 single points in our DFT code, with a search for lower electronic states and Bader charges (96 atoms): 390 s on 8 vCPUs (AMD EPYC).", "the phases, bands and saddle relaxed again in r²SCAN, in our DFT code, with steps from PET-MAD (96 atoms): 2,948 s on 8 vCPUs (Intel Xeon).", "r²SCAN single points in our DFT code, with a search for lower electronic states (96 atoms): 203 s on 8 vCPUs (Intel Xeon).", "the phases, bands and saddle relaxed again in PBEsol, in our DFT code, with steps from PET-MAD (96 atoms): 931 s on 8 vCPUs (AMD EPYC).", "PBEsol single points in our DFT code, with a search for lower electronic states (96 atoms): 124 s on 8 vCPUs (Intel Xeon).", "the phases, bands and saddle relaxed again in LDA, in our DFT code, with steps from PET-MAD (96 atoms): 1,646 s on 8 vCPUs (Intel Xeon).", "LDA single points in our DFT code, with a search for lower electronic states (96 atoms): 156 s on 8 vCPUs (Intel Xeon).", "HSE06 single points in our DFT code, with a search for lower electronic states (96 atoms): 1,407 s on 16 vCPUs (Intel Xeon)."]}